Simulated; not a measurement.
{"property": "hyperfine couplings of a paramagnetic defect, as ESR and ENDOR would see them", "host": "wurtzite AlN", "formula": "AlN", "defect": "Y on a site of Al next to a vacancy of N", "symbol": "Y_Al–v_N", "charge": 0, "spin_S": "1/2", "method": "Every coupling is calculated by DFT, and not measured, in the plane-wave PAW program VASP 6.6.1 (a patched build), with the tensors as in Szász, Hornos, Marsman and Gali (Phys. Rev. B 88, 075202). Each is under its method's name: the screened hybrid HSE06; DD-PBE0, an unscreened hybrid with a share of 1/ε∞ = 0.236 of exact exchange (with ε∞ from r²SCAN in our DFT code); the meta-GGA r²SCAN; or the GGA PBEsol. With less exact exchange a trapped carrier tends to spread further. The cell has 160 sites, on r²SCAN's lattice from our DFT code, with the Γ point alone, a cutoff of 400 eV and the PAW files Al_GW, N and Y_sv. The starting structure and the spin came from an earlier search over sites, shapes and spins, in r²SCAN and HSE06 in our DFT code. HSE06 relaxed it at that spin, aiming at forces under 0.05 eV/Å. Each method was then made self-consistent at that one structure and spin, from HSE06's orbitals. To show the one k-point's error, which is probably smaller in the hybrids, PBEsol was also run on a 2×2×2 Monkhorst–Pack mesh. The contact term includes VASP's perturbative term for the core's polarisation at N, which VASP finds with a GGA's potential in every method. It leaves out the frozen core's polarisation at Al and Y. The calculation is scalar-relativistic, with no spin–orbit coupling, and so has no g shift and no orbital term. It has no vibrations either. Nuclear spins, moments and abundances are from EasySpin's table, after Stone (IAEA INDC(NDS)-0658 and 0650).", "lab_check": "Couplings of a host's own d metal, or of a guest like it, with spin in its d shell are hardly checked, and may be as poor as those of other transition metals. For transition-metal guests' own nuclei, the method missed its check against 28 measured couplings: HSE06's median error in a coupling's size was 39%, with 8 within 30%. DD-PBE0's was 39%, r²SCAN's 51% and PBEsol's 48%. Even the 16 d³ and d⁵ ions of V to Fe, which have little orbital moment, were all too small in size in HSE06, by 30 to 57%. The 5 d⁷ and d⁸ ions of Co, Ni and Cu, whose orbital term is left out, were all too large, by 15 to 216%. For nuclei other than transition-metal guests' own, the method passed its check against 73 measured couplings of 45 centres: HSE06's median error in a coupling's size was 7%, with 65 within 30%. DD-PBE0's was 7%, r²SCAN's 10% and PBEsol's 19%. HSE06's median error in 16 measured quadrupole couplings' sizes was 8%, and 58 of 71 centres had the point group of their source's model. Signs weren't checked, and many of the measured values were read from abstracts or from others' tables. Another 8 measured centres have no finished calculation.", "known_error": "In tests in HSE06 on a few centres, the largest coupling of the atom with the most spin changed by up to 7% in a cell twice as large (5 centres, in SiC, AlN, Si₃N₄ and HfO₂), by up to 3% with a higher cutoff and finer grids (9 centres), and by under 1% when relaxed further (10). In the first two of those tests, weaker couplings changed by up to 11% and 6%. All of those were at the Γ point. For five more centres in smaller cells of InGaZnO₄, In₂O₃ and ZnO, three of them at a mean-value point, the higher cutoff and finer grids changed none by over 4%. In narrower gaps the spin reaches further, and the errors are larger: for Se⁺ in Si, in PBEsol, 512 sites on a mesh changed the nearest Si's coupling by about 20%, and a weaker one by over a factor of two. Each PAW file was tested on a few small radicals or free ions, against all-electron X2C in PySCF in the same functional, with the coupling's operator by our own code. Each isotope below has VASP's error in a for the worst test with s-like spin, and for the worst with pure p or d spin, whose a comes from polarisation alone, where there was such a test. Those errors are percentages of the all-electron HSE06 value, and a positive one lies on the side away from zero. With p or d spin, much of r²SCAN's and PBEsol's difference from HSE06 in a is this error in the core's treatment, so b and the atoms' spins compare the functionals more fairly. The field gradients weren't tested in that way. Quadrupole couplings of B, Zn, Ga, Ge and In may be somewhat off. Searching 61 defects again, with three times the random moves, found a lower state at 7 of their 183 stable charges (4%).", "definitions": "Couplings are for H = S·A·I, with the state's whole spin S, and include the sign of the isotope's magnetic moment. The isotropic part a is the contact term. The axial part b is half of the dipolar principal value of largest size, so an axial tensor has a + 2b along its axis and a − b across it. At g = 2, 28.0 MHz splits a line by 1 mT. Vzz is the electric field gradient's principal value of largest size, and η is |Vxx − Vyy|/|Vzz|. In the methods other than HSE06, b and Vzz are from the principal values whose axes lie nearest to HSE06's. An atom's spin is the net spin, in electrons, of all the space that is nearer to it than to any other atom, so a vacancy's is shared among its neighbours. The parts by angular momentum are those within its PAW sphere, which misses much of a diffuse orbital and can take in some of a neighbour's. Places are in Å from the defect's middle. They and the axes are in the Cartesian frame of the primitive cell below. A small v is a vacancy.", "notes": ["Spin lies in the d shell of Y. Except in high-spin d⁵ and octahedral d³, the missing orbital term can change its couplings by up to a factor of three, or even their sign.", "The quadrupole coupling of Al may be somewhat too small, through its PAW file."], "structure_in_HSE06": {"in_words": "One Y lies on a 4-fold site of Al, with 4 N at 2.16 to 2.85 Å. A 4-fold site of N is empty, 1.66 Å from the Y.", "atoms_as_element_x_y_z_spin": ["Y -0.70 0.40 0.20 0.25", "Al 2.28 0.39 0.45 0.08", "Al 0.80 -2.18 0.44 0.08", "Al 0.73 -0.43 -2.22 0.24", "N -0.86 2.51 -0.27 0.00", "N -2.60 -0.51 -0.28 0.00", "N -0.85 0.49 2.45 0.02"]}, "spin_on_all_atoms_by_element": {"HSE06": {"Al": 0.51, "N": 0.24, "Y": 0.25}, "DD-PBE0": {"Al": 0.51, "N": 0.24, "Y": 0.24}, "r²SCAN": {"Al": 0.51, "N": 0.25, "Y": 0.24}, "PBEsol": {"Al": 0.51, "N": 0.25, "Y": 0.24}, "PBEsol on the mesh": {"Al": 0.51, "N": 0.26, "Y": 0.24}}, "isotopes": {"⁸⁹Y": {"I": "1/2", "γ/2π_MHz/T": -2.095, "natural_abundance_percent": 100.0, "tests_on_radicals": {"with pure d spin": "none", "with s-like spin": {"all_electron_a_in_HSE06_MHz": -782, "VASP's_error_percent": {"HSE06": 3, "r²SCAN": 4, "PBEsol": 3}}, "VASP's_error_in_b_in_HSE06_percent": 8}}, "²⁷Al": {"I": "5/2", "γ/2π_MHz/T": 11.103, "Q_barn": 0.1466, "natural_abundance_percent": 100.0, "tests_on_radicals": {"with s-like spin": {"all_electron_a_in_HSE06_MHz": 640, "VASP's_error_percent": {"HSE06": -1, "r²SCAN": -5, "PBEsol": 0}}, "with pure p spin": {"all_electron_a_in_HSE06_MHz": -118, "VASP's_error_percent": {"HSE06": 4, "r²SCAN": 11, "PBEsol": -4}}, "VASP's_error_in_b_in_HSE06_percent": 0}}, "¹⁴N": {"I": "1", "γ/2π_MHz/T": 3.078, "Q_barn": 0.02044, "natural_abundance_percent": 99.632, "tests_on_radicals": {"with s-like spin": {"all_electron_a_in_HSE06_MHz": 127, "VASP's_error_percent": {"HSE06": 2, "r²SCAN": 13, "PBEsol": 5}}, "with pure p spin": {"all_electron_a_in_HSE06_MHz": 26.2, "VASP's_error_percent": {"HSE06": 6, "r²SCAN": 67, "PBEsol": 22}}, "VASP's_error_in_b_in_HSE06_percent": 3}}}, "about_the_shells": "No symmetry was imposed on the runs. The approximate point group has those of the crystal's operations that keep the nearby atoms within 0.07 Å (0.2 Å in a flexible network, if its bonds match), and the main spins and their couplings within 15%, in HSE06 or on a mesh if one was run. Spins and tensors are averaged over it, since the supercell and its k-point often have less symmetry than the defect. Where they split like nuclei by more than that, the group found is too low. A shell is the nuclei of one element that lie about as far from the defect's middle and whose principal values match within about 5% of the largest, by symmetry or by chance. Its values are their mean, and its place, neighbours and axis are those of one of them. Only the defect's own atoms, those with the most spin and the most strongly coupled are given, and none that lies nearly as close to the defect's image in the next cell. The values are for one frozen structure, whose spin can be gathered on fewer atoms than ESR finds. A real centre that hops or tunnels between like distortions shows their average, and one on another of the host's sites may differ.", "approximate_point_group": "Cs", "shells": [{"nucleus": "⁸⁹Y", "count": 1, "role": "the defect's own and the one with the most spin in HSE06", "place_Å": "-0.70 0.40 0.20", "neighbours": "4 N at 2.16 to 2.85 Å", "spin_on_each_atom": {"HSE06": 0.246, "DD-PBE0": 0.245, "r²SCAN": 0.243, "PBEsol": 0.237, "PBEsol on the mesh": 0.237}, "spin_in_its_sphere_in_HSE06": {"s": 0.004, "p": 0.047, "d": 0.192, "f": 0.007}, "isotropic_a_MHz": {"HSE06": -6.24, "DD-PBE0": -6.12, "r²SCAN": -9.22, "PBEsol": -4.41, "PBEsol on the mesh": -4.67}, "axial_b_MHz": {"HSE06": -6.52, "DD-PBE0": -6.56, "r²SCAN": -6.31, "PBEsol": -6.31, "PBEsol on the mesh": -6.33}, "principal_values_in_HSE06_MHz": [-19.3, 4.03, -3.46], "axis_of_b_in_HSE06": "0.21 -0.12 0.97"}, {"nucleus": "²⁷Al", "count": 1, "place_Å": "0.73 -0.43 -2.22", "from_the_nearest_atom_with_the_most_spin_Å": 2.93, "neighbours": "3 N at 1.87 to 1.92 Å", "spin_on_each_atom": {"HSE06": 0.244, "DD-PBE0": 0.243, "r²SCAN": 0.251, "PBEsol": 0.217, "PBEsol on the mesh": 0.217}, "spin_in_its_sphere_in_HSE06": {"s": 0.03, "p": 0.059, "d": 0.007}, "isotropic_a_MHz": {"HSE06": 272, "DD-PBE0": 271, "r²SCAN": 294, "PBEsol": 240, "PBEsol on the mesh": 241}, "axial_b_MHz": {"HSE06": 24.3, "DD-PBE0": 24.2, "r²SCAN": 24.8, "PBEsol": 21.4, "PBEsol on the mesh": 21.3}, "principal_values_in_HSE06_MHz": [321, 249, 247], "axis_of_b_in_HSE06": "-0.13 0.07 0.99", "quadrupole_coupling_eQVzz/h_MHz": {"HSE06": 7.78, "DD-PBE0": 7.79, "r²SCAN": 7.28, "PBEsol": 7.71, "PBEsol on the mesh": 7.58}, "η_in_HSE06": 0.21}, {"nucleus": "²⁷Al", "count": 2, "place_Å": "2.28 0.39 0.45", "from_the_nearest_atom_with_the_most_spin_Å": 2.98, "neighbours": "3 N at 1.86 to 1.93 Å", "spin_on_each_atom": {"HSE06": 0.083, "DD-PBE0": 0.083, "r²SCAN": 0.077, "PBEsol": 0.085, "PBEsol on the mesh": 0.085}, "spin_in_its_sphere_in_HSE06": {"s": 0.003, "p": 0.01, "d": 0.007}, "isotropic_a_MHz": {"HSE06": 29.0, "DD-PBE0": 29.6, "r²SCAN": 21.9, "PBEsol": 38.4, "PBEsol on the mesh": 37.6}, "axial_b_MHz": {"HSE06": 6.22, "DD-PBE0": 6.22, "r²SCAN": 6.39, "PBEsol": 5.86, "PBEsol on the mesh": 5.86}, "principal_values_in_HSE06_MHz": [41.4, 24.6, 20.8], "axis_of_b_in_HSE06": "0.77 0.56 -0.31", "quadrupole_coupling_eQVzz/h_MHz": {"HSE06": -5.76, "DD-PBE0": -5.78, "r²SCAN": -5.43, "PBEsol": -5.71, "PBEsol on the mesh": -5.61}, "η_in_HSE06": 0.93}, {"nucleus": "¹⁴N", "count": 1, "place_Å": "-0.89 0.51 -2.65", "from_the_nearest_atom_with_the_most_spin_Å": 2.85, "neighbours": "4 Al at 1.92 to 1.93 Å and 1 Y at 2.85 Å", "spin_on_each_atom": {"HSE06": 0.054, "DD-PBE0": 0.054, "r²SCAN": 0.055, "PBEsol": 0.051, "PBEsol on the mesh": 0.051}, "spin_in_its_sphere_in_HSE06": {"s": 0.007, "p": 0.027}, "isotropic_a_MHz": {"HSE06": 22.1, "DD-PBE0": 22.1, "r²SCAN": 24.1, "PBEsol": 19.2, "PBEsol on the mesh": 19.6}, "core's_part_of_a_in_HSE06_MHz": -1.74, "axial_b_MHz": {"HSE06": 2.31, "DD-PBE0": 2.32, "r²SCAN": 2.36, "PBEsol": 2.11, "PBEsol on the mesh": 2.05}, "principal_values_in_HSE06_MHz": [26.7, 20.0, 19.6], "axis_of_b_in_HSE06": "0.63 -0.37 0.68", "quadrupole_coupling_eQVzz/h_MHz": {"HSE06": 0.34, "DD-PBE0": 0.34, "r²SCAN": 0.34, "PBEsol": 0.36, "PBEsol on the mesh": 0.34}, "η_in_HSE06": 0.15}, {"nucleus": "¹⁴N", "count": 2, "place_Å": "2.28 0.50 2.35", "from_the_nearest_atom_with_the_most_spin_Å": 3.68, "neighbours": "4 Al at 1.87 to 1.90 Å", "spin_on_each_atom": {"HSE06": 0.043, "DD-PBE0": 0.043, "r²SCAN": 0.045, "PBEsol": 0.042, "PBEsol on the mesh": 0.042}, "spin_in_its_sphere_in_HSE06": {"s": 0.005, "p": 0.024}, "isotropic_a_MHz": {"HSE06": 16.4, "DD-PBE0": 16.4, "r²SCAN": 18.6, "PBEsol": 14.8, "PBEsol on the mesh": 15.5}, "core's_part_of_a_in_HSE06_MHz": -1.54, "axial_b_MHz": {"HSE06": 1.89, "DD-PBE0": 1.89, "r²SCAN": 2.01, "PBEsol": 1.8, "PBEsol on the mesh": 1.77}, "principal_values_in_HSE06_MHz": [20.2, 14.6, 14.5], "axis_of_b_in_HSE06": "0.54 0.37 0.75", "quadrupole_coupling_eQVzz/h_MHz": {"HSE06": -0.12, "DD-PBE0": -0.12, "r²SCAN": -0.13, "PBEsol": -0.13, "PBEsol on the mesh": -0.13}, "η_in_HSE06": 0.9}, {"nucleus": "²⁷Al", "count": 1, "place_Å": "-0.87 0.50 -4.58", "from_the_nearest_atom_with_the_most_spin_Å": 4.78, "neighbours": "4 N at 1.88 to 1.93 Å", "spin_on_each_atom": {"HSE06": 0.007, "DD-PBE0": 0.007, "r²SCAN": 0.007, "PBEsol": 0.007, "PBEsol on the mesh": 0.008}, "spin_in_its_sphere_in_HSE06": {"s": 0.001, "p": 0.002, "d": 0.001}, "isotropic_a_MHz": {"HSE06": 9.66, "DD-PBE0": 9.74, "r²SCAN": 10.5, "PBEsol": 9.55, "PBEsol on the mesh": 10.6}, "axial_b_MHz": {"HSE06": 1.05, "DD-PBE0": 1.05, "r²SCAN": 1.11, "PBEsol": 0.99, "PBEsol on the mesh": 1.01}, "principal_values_in_HSE06_MHz": [11.8, 8.71, 8.51], "axis_of_b_in_HSE06": "-0.35 0.20 0.91", "quadrupole_coupling_eQVzz/h_MHz": {"HSE06": 3.95, "DD-PBE0": 3.96, "r²SCAN": 3.85, "PBEsol": 3.93, "PBEsol on the mesh": 3.89}, "η_in_HSE06": 0.24}, {"nucleus": "¹⁴N", "count": 2, "place_Å": "0.71 -2.23 -2.73", "from_the_nearest_atom_with_the_most_spin_Å": 4.18, "neighbours": "4 Al at 1.87 to 1.89 Å", "spin_on_each_atom": {"HSE06": 0.021, "DD-PBE0": 0.021, "r²SCAN": 0.021, "PBEsol": 0.021, "PBEsol on the mesh": 0.021}, "spin_in_its_sphere_in_HSE06": {"s": 0.003, "p": 0.013}, "isotropic_a_MHz": {"HSE06": 8.29, "DD-PBE0": 8.29, "r²SCAN": 8.87, "PBEsol": 7.8, "PBEsol on the mesh": 7.63}, "core's_part_of_a_in_HSE06_MHz": -0.82, "axial_b_MHz": {"HSE06": 1.09, "DD-PBE0": 1.09, "r²SCAN": 1.11, "PBEsol": 1.03, "PBEsol on the mesh": 1.01}, "principal_values_in_HSE06_MHz": [10.5, 7.27, 7.14], "axis_of_b_in_HSE06": "-0.11 0.61 0.78", "quadrupole_coupling_eQVzz/h_MHz": {"HSE06": -0.08, "DD-PBE0": -0.08, "r²SCAN": -0.07, "PBEsol": -0.07, "PBEsol on the mesh": -0.08}}, {"nucleus": "¹⁴N", "count": 1, "place_Å": "-0.85 0.49 2.45", "from_the_nearest_atom_with_the_most_spin_Å": 2.26, "neighbours": "3 Al at 1.86 to 1.87 Å and 1 Y at 2.26 Å", "spin_on_each_atom": {"HSE06": 0.021, "DD-PBE0": 0.021, "r²SCAN": 0.023, "PBEsol": 0.024, "PBEsol on the mesh": 0.024}, "spin_in_its_sphere_in_HSE06": {"p": 0.005}, "isotropic_a_MHz": {"HSE06": -0.4, "DD-PBE0": -0.4, "r²SCAN": 0.97, "PBEsol": -0.73, "PBEsol on the mesh": -0.68}, "core's_part_of_a_in_HSE06_MHz": -0.46, "axial_b_MHz": {"HSE06": 0.9, "DD-PBE0": 0.9, "r²SCAN": 0.9, "PBEsol": 0.91, "PBEsol on the mesh": 0.95}, "principal_values_in_HSE06_MHz": [1.39, -1.39, -1.21], "axis_of_b_in_HSE06": "0.84 -0.48 0.24", "quadrupole_coupling_eQVzz/h_MHz": {"HSE06": -0.81, "DD-PBE0": -0.81, "r²SCAN": -0.81, "PBEsol": -0.74, "PBEsol on the mesh": -0.77}, "η_in_HSE06": 0.12}], "agreement_between_methods": {"about": "Each is against HSE06. The overlap is 1 − Σ|s − s′|/Σ(|s| + |s′|) over all atoms, and is 1 where their spins are the same. The counts and the mean are over the shells above that have a principal value of 5 MHz or more in HSE06, and the mean is of the changes' sizes, in the principal value whose axis lies nearest to that of HSE06's largest. DD-PBE0 has nearly HSE06's share of exact exchange in this host, so their agreement is little test.", "DD-PBE0": {"overlap_of_the_atoms'_spins": 1.0, "shells_with_the_same_sign_of_a": "7 of 7", "same_strongest_shell": true, "mean_change_in_the_largest_principal_value_percent": 0}, "r²SCAN": {"overlap_of_the_atoms'_spins": 0.98, "shells_with_the_same_sign_of_a": "7 of 7", "same_strongest_shell": true, "mean_change_in_the_largest_principal_value_percent": 10}, "PBEsol": {"overlap_of_the_atoms'_spins": 0.96, "shells_with_the_same_sign_of_a": "7 of 7", "same_strongest_shell": true, "mean_change_in_the_largest_principal_value_percent": 10}}, "host_crystal": {"space_group": "P6_3mc", "primitive_cell_Å": ["3.1071 0.0000 0.0000", "-1.5536 2.6908 0.0000", "0.0000 0.0000 4.9789"], "supercell_matrix": [[-4, 0, 0], [1, -2, 2], [2, 5, 0]], "nearest_image_Å": 12.4}, "run_times": ["a rough start in PBEsol or PBEsol+U, an HSE06 relaxation, and the couplings in HSE06 and then in the three other methods, and in PBEsol on a mesh, in VASP (159 atoms): 2,675 s on 16 vCPUs (Intel Xeon)."]}